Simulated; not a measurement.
{"material": "amorphous Ge₅₀Sb₅Se₂₇Te₁₈", "family": "selector and phase-change alloys", "design": {"base": "Ge", "second": "Te", "second_percent": 18, "third": "Sb", "third_percent": 5, "fourth": "Se", "fourth_percent": 27}, "nominal_atomic_percent": {"Ge": 50.0, "Sb": 5.0, "Se": 27.0, "Te": 18.0}, "method": "A learned potential (a NEP) cooled 6 melts of about 100 atoms (starting temperature 1200 K) at 0.7 K/ps, under 0.3 GPa, and another, PET-MAD, annealed them. r²SCAN+rVV10 then relaxed each glass's atoms and volume at 0 K. The melts were cooled under a load, which was chosen to bring six trial glasses near their measured densities. So fast a quench leaves more disorder than a real glass has, and the composition may really crystallise or unmix. The cells were relaxed in r²SCAN+rVV10 at one k-point, without spin, first by VASP and then more tightly by our DFT code, which moved a cell's atoms by up to 0.16 Å. The density, the neighbours, the spectrum and HSE06's levels are our DFT code's, of the cells as it left them. The moduli, the formation energy and any dielectric constant are VASP's, of the cells as VASP had left them. A cell counts as relaxed if no force is over 0.15 eV/Å. A learned potential proposes how the ions follow a strain or a field, and directions in which it slides are pinned. That can leave one cell's modulus a fifth too high. The moduli are Voigt's averages, an upper bound. Neighbours are counted within 0.4 Å of the sum of their covalent radii but not across four-membered rings, and their means are over the atoms. The mean bond length averages each kind of bond's median. The formation energy is from the elements' crystals and molecules, whose runs had their own cutoff and k-meshes, with no correction. The electrons' responses are plain r²SCAN's. The spectrum is our DFT code's, of independent electrons on a 2×2×2 mesh, with the empty bands raised by HSE06's shift. Tauc's line is fitted where α is 100,000 to 400,000 per cm. The index is at 1550 nm, from that spectrum alone. The index leaves out the defects' absorption, below the Tauc gap or under 0.25 eV in r²SCAN. A nearly gapless cell's index can be a fifth from the others'. In plain r²SCAN the mean gap of the cells is 0.48 eV at Γ, but 0.24 eV on the spectrum's mesh, so a gap at Γ can overstate a cell's band gap.", "check_against_measurements": {"summary": "Against measurements on chalcogenide films and glasses, this method's mean error, and its root-mean-square error in a change, were: density 3% low and 4% (32 cases, and 1 with no value); Young's modulus 14% low and 20% (32 cases); index 7% high and 11% (18 cases); dielectric constant κ 4% high and 24% (8 cases, and 2 with no value); Tauc gap 22% low and 29% (27 cases). Over amorphous materials of all sorts, they were 1% high and 2% for 50 bond lengths, and 1% high and 13% for 53 coordination numbers. Between like materials the Tauc gap did no better than predicting no change. There were too few cases to judge dielectric constant κ. No formation energy or thermal conductivity was compared. The check didn't have our DFT code's relaxation, spectra and levels, so the errors with those are untested.", "properties": {"density": {"bar": "met", "least_change_taken_as_resolved": "10%"}, "Young's modulus": {"bar": "missed, with an error in a change of 20%, against a bar of 13% and 44% for predicting no change", "least_change_taken_as_resolved": "22%"}, "refractive index": {"bar": "missed, with an error in a change of 11%, against a bar of 3.5% and 22% for predicting no change", "least_change_taken_as_resolved": "13%"}, "mean bond length": {"bar": "missed, with an error in a change of 2.7% among films, against a bar of 2% and 22% for predicting no change", "least_change_taken_as_resolved": "4%"}, "mean coordination number": {"bar": "missed, with an error in a change of 13% (15% among films), against a bar of 10% and 69% for predicting no change", "least_change_taken_as_resolved": "17%"}}, "failed": {"Tauc gap, between like materials": "an error in a change of 29%, against a bar of 9% and 24% for predicting no change"}}, "density_g_per_cm3": {"mean": 5.16, "standard_error": 0.016, "cells": 6}, "youngs_modulus_gpa": null, "refractive_index": {"mean": 4.211, "standard_error": 0.049, "cells": 6}, "static_dielectric_constant": {"mean": 24.855, "standard_error": 2.215, "cells": 2}, "tauc_gap_ev": {"mean": 0.532, "standard_error": 0.055, "cells": 6}, "mean_coordination": {"mean": 3.07, "standard_error": 0.007, "cells": 6}, "mean_bond_length_angstrom": {"mean": 2.57, "standard_error": 0.006, "cells": 6}, "formation_energy_ev_per_atom": {"mean": -0.021, "standard_error": 0.003, "cells": 6}, "reuss_lower_bound_on_youngs_modulus_gpa": null, "neighbours": {"Ge": {"Ge": {"number": 1.447, "median_distance_angstrom": 2.524}, "Sb": {"number": 0.16, "median_distance_angstrom": 2.688}, "Se": {"number": 1.223, "median_distance_angstrom": 2.463}, "Te": {"number": 0.823, "median_distance_angstrom": 2.705}}, "Sb": {"Ge": {"number": 1.6, "median_distance_angstrom": 2.688}, "Sb": {"number": 0.4, "median_distance_angstrom": 2.918}, "Se": {"number": 0.5, "median_distance_angstrom": 2.656}, "Te": {"number": 0.7, "median_distance_angstrom": 2.875}}, "Se": {"Ge": {"number": 2.265, "median_distance_angstrom": 2.463}, "Sb": {"number": 0.093, "median_distance_angstrom": 2.656}}, "Te": {"Ge": {"number": 2.287, "median_distance_angstrom": 2.705}, "Sb": {"number": 0.194, "median_distance_angstrom": 2.875}}}, "spectrum": {"note": "Near and below the gap it includes the defect states that so fast a quench leaves. There one cell's transition can dominate, and so coarse a mesh can exaggerate it. Points that those lowest transitions dominate are left out.", "photon_energy_ev": [1.0, 1.5, 2.0, 2.5, 3.0, 3.5], "epsilon_2": [5.641, 8.817, 10.96, 12.885, 14.067, 14.515]}, "each_cells_hse06_gap_between_levels_at_gamma_ev": [0.569, 0.643, 0.562, 0.727, 0.919, 0.788], "hse06_shift_of_the_spectrum_ev": 0.285, "each_cells_refractive_index": [4.033, 4.259, 4.347, 4.108, 4.269, 4.31], "notes_on_the_results": {"why_null": "Values of youngs_modulus_gpa and reuss_lower_bound_on_youngs_modulus_gpa that aren't known to be sound are left out.", "remarks": ["Cell 2 gave no response to a field. As VASP had left it, its gap in r²SCAN is under 0.25 eV on the spectrum's finer mesh, which is too narrow for a finite field, and its response is left out.", "Cell 3 gave no response to a field. As VASP had left it, its ε∞ was very uneven or far too large, as a level in the gap can make it, and is left out.", "HSE06's highest filled and lowest empty levels at Γ may be a defect's.", "HSE06's shift is how much further apart it puts the six levels on each side of the gap, on average, than r²SCAN does.", "Tauc's line is fitted to the cells' mean r²SCAN spectrum of independent electrons, raised by HSE06's shift, where α is 100,000 to 400,000 cm⁻¹.", "The cells that have a spectrum have a mean density of 5.160 g/cm³.", "These cells' mean spectrum absorbs at the index's wavelength (α is about 50,000 cm⁻¹), so that figure is the real part."]}, "run_times": ["melt and quench on a learned NEP in LAMMPS, and an anneal on PET-MAD-S 1.6, 6 runs (99 to 101 atoms): 821 to 1,364 s each on 4 vCPUs (AMD EPYC, Intel Xeon).", "r²SCAN+rVV10 relaxation in our DFT code, 6 runs (99 to 101 atoms): 68 to 174 s each on 8 vCPUs (AMD EPYC, Intel Xeon).", "r²SCAN optical spectrum and HSE06 levels in our DFT code, 6 runs (99 to 101 atoms): 113 to 319 s each on 16 vCPUs (AMD EPYC, Intel Xeon)."]}